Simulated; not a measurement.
{"formula": "Ba2Cu2CoO2S2", "space_group": "I4/mmm", "property": "infrared spectrum", "method": {"name": "r²SCAN, from the harmonic vibrations at Γ and the Born charges, with those charges from Berry phases, and with the electronic permittivity in PBEsol+U (U = 3.32 eV on Co)", "program": "dft", "known_error": "In our tests of r²SCAN on 200 measured infrared and Raman lines of 41 crystals, half of the frequencies were within 1.6% and nine in ten within 7%, soft ones worst, but no intensity was compared with a measurement; none of those tests was on a magnet."}, "notes": ["By symmetry, the optical modes are 2A1g + B1g + 3Eg, seen in Raman spectra alone; 4A2u + 5Eu, seen in infrared spectra alone; and B2u, seen in neither.", "Only a few kinds of bond are examined in naming a mode's motion, so it may also stretch others.", "The magnetic order has less symmetry than the atoms, and the modes are averaged over its domains, so any splitting that it causes is left out.", "The lines are at their harmonic, transverse frequencies. Stability away from Γ wasn't calculated. Intensities are areas, averaged over directions and for a mole of the formula as it's written. A relative one has the largest as 100, and is null where symmetry forbids the line. Brackets give the direction of the field that is absorbed. Only the main shares of the kinetic energy are given.", "The remaining notes are on the crystal's structure and ground state.", "r²SCAN can choose the wrong magnetic order, or give one to a crystal that really has none.", "r²SCAN puts the magnetic metals Cr, Fe and Co too low in energy beside many of their compounds, so this crystal's energy above the hull may be too high."], "caution": "Some of these results are doubtful; see the notes after them.", "structure": {"cell": {"a": 4.006, "c": 19.366}, "sites": [["Ba", "4e", 0, 0, 0.4036], ["Cu", "4d", 0, 0.5, 0.25], ["Co", "2a", 0, 0, 0], ["O", "4c", 0, 0.5, 0], ["S", "4e", 0, 0, 0.1812]], "relaxed_in": "r²SCAN", "starting_structure": "a calculated one from the Materials Project"}, "values": {"infrared_active_lines": 9, "strongest_line_cm-1": 293, "its_intensity_km_per_mol": 1772, "total_intensity_km_per_mol": 4468, "highest_polar_longitudinal_frequency_cm-1": 488, "lines": [{"frequency_cm-1": 62, "symmetry": "Eg", "relative_intensity": null, "raman_active": true, "kinetic_energy": "Cu 77%"}, {"frequency_cm-1": 70, "symmetry": "Eu (⊥ c)", "relative_intensity": 0, "raman_active": false, "kinetic_energy": "Cu 68%, Ba 19%"}, {"frequency_cm-1": 88, "symmetry": "Eg", "relative_intensity": null, "raman_active": true, "kinetic_energy": "Ba 89%"}, {"frequency_cm-1": 97, "symmetry": "B1g", "relative_intensity": null, "raman_active": true, "kinetic_energy": "Cu 100%"}, {"frequency_cm-1": 100, "symmetry": "A2u (∥ c)", "relative_intensity": 5, "raman_active": false, "kinetic_energy": "Cu 50%, Ba 22%"}, {"frequency_cm-1": 146, "symmetry": "Eu (⊥ c)", "relative_intensity": 0, "raman_active": false, "kinetic_energy": "Co 55%, Ba 19%, O 16%"}, {"frequency_cm-1": 147, "symmetry": "A2u (∥ c)", "relative_intensity": 22, "raman_active": false, "kinetic_energy": "Co 37%, S 28%, Ba 21%"}, {"frequency_cm-1": 150, "symmetry": "A1g", "relative_intensity": null, "raman_active": true, "kinetic_energy": "Ba 97%"}, {"frequency_cm-1": 165, "symmetry": "A2u (∥ c)", "relative_intensity": 7, "raman_active": false, "kinetic_energy": "S 40%, Co 32%, Cu 21%"}, {"frequency_cm-1": 169, "symmetry": "Eu (⊥ c)", "relative_intensity": 51, "raman_active": false, "kinetic_energy": "S 79%"}, {"frequency_cm-1": 202, "symmetry": "B2u", "relative_intensity": null, "raman_active": false, "kinetic_energy": "O 100%"}, {"frequency_cm-1": 234, "symmetry": "Eg", "relative_intensity": null, "raman_active": true, "kinetic_energy": "S 86%"}, {"frequency_cm-1": 272, "symmetry": "A1g", "relative_intensity": null, "raman_active": true, "kinetic_energy": "S 97%"}, {"frequency_cm-1": 293, "symmetry": "Eu (⊥ c)", "relative_intensity": 100, "raman_active": false, "kinetic_energy": "O 79%, Co 20%"}, {"frequency_cm-1": 342, "symmetry": "A2u (∥ c)", "relative_intensity": 35, "raman_active": false, "kinetic_energy": "O 86%"}, {"frequency_cm-1": 470, "symmetry": "Eu (⊥ c)", "relative_intensity": 32, "raman_active": false, "kinetic_energy": "O 95%", "motion": "stretches Co–O"}]}, "ground_state": {"method": "r²SCAN", "program": "dft", "energy_above_hull_meV_per_atom": 90, "magnetic_order": "antiferromagnetic"}, "notes_on_the_results": {"notes": ["HSE06 gave no electronic permittivity. The response to a field didn't converge with the k-points of our usual mesh, and no finer one was run. So PBEsol stood in for HSE06, with a U of 3.32 eV on Co. In our tests PBEsol+U's value was 8 to 34% above HSE06's in seven magnets, and 81% in one with a narrow gap, so it doesn't compare well with another crystal's in HSE06.", "The Born charges, as means over directions and each element's atoms, are 2.96 for Ba, 0.77 for Cu, 2.40 for Co, −2.74 for O and −2.19 for S. A line's dipole needn't follow from the mean Born charges, since their principal values run from 0.31 to 1.00 for Cu, from 1.08 to 3.05 for Co and from −3.37 to −2.35 for O.", "The remaining notes are on the crystal's structure and ground state.", "In its magnetic order, a distortion strains the crystal by up to 0.9%, which is averaged out in the structure that is given.", "Without a U, the gap in r²SCAN of a compound with moments on an open d shell can be several times too narrow."]}, "run_times": {"this_property": ["r²SCAN finite-difference Γ-point phonons with their ground state (18 atoms, 72 k-points, spin-polarised): 19 min on 16 vCPUs (AMD EPYC).", "r²SCAN single point with Berry-phase polarisation, 13 runs (18 atoms, 7×7×7 k-mesh, spin-polarised): 2.8 to 11 min each on 16 vCPUs (AMD EPYC), summing to 86 min.", "HSE06 single point (18 atoms, 32 k-points, spin-polarised): 69 s on 16 vCPUs (AMD EPYC).", "HSE06 DFPT permittivity and Born charges with their ground state (18 atoms, 32 k-points, spin-polarised): 43 min on 32 vCPUs (AMD EPYC).", "PBEsol+U single point, 5 runs (18 atoms, spin-polarised): from 16 s (24 k-points, light settings) to 54 s (128 k-points) on 4 vCPUs (AMD EPYC), summing to 2.4 min.", "PBEsol+U search for the lowest filling of the orbitals, 2 runs (18 atoms, 15 k-points, spin-polarised, light settings): 9 to 41 s each on 4 vCPUs (AMD EPYC).", "PBEsol+U single point with band energies (18 atoms, 128 k-points, bands at 99 k-points, spin-polarised): 29 s on 16 vCPUs (AMD EPYC).", "PBEsol+U single point with band energies (18 atoms, 128 k-points, bands at 4 k-points, spin-polarised): 49 s on 4 vCPUs (AMD EPYC).", "PBEsol+U DFPT permittivity and Born charges with their ground state (18 atoms, 72 k-points, 720-point k-mesh for the field's response in a reduced basis, spin-polarised): 8.9 min on 32 vCPUs (AMD EPYC).", "Together these used 56 vCPU-hours."]}}